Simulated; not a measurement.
{"formula": "SrBiAuSe3", "space_group": "P2_1/m", "property": "band gap", "method": {"name": "HSE06, without phonons or spin–orbit coupling, but for the values that name the coupling", "program": "dft", "known_error": "In our tests HSE06 closed several narrow gaps, of up to 0.3 eV, and an optical one of 0.75 eV. A zero can also be false where the real crystal has a lower symmetry."}, "notes": ["The calculation keeps the crystal's symmetry, so it could miss a gap that needs orbitals or charges to order, or atoms to pair."], "caution": "The crystal's structure or ground state is in some doubt; see the notes after the results.", "structure": {"cell": {"a": 8.327, "b": 4.065, "c": 10.296, "beta": 116.72}, "sites": [["Sr", "2e", 0.2655, 0.25, 0.2471], ["Bi", "2e", 0.7377, 0.25, 0.1586], ["Au", "2e", 0.1091, 0.25, 0.5021], ["Se", "2e", 0.0604, 0.25, 0.8937], ["Se", "2e", 0.5398, 0.25, 0.8624], ["Se", "2e", 0.6948, 0.25, 0.4924]], "relaxed_in": "r²SCAN+rVV10", "starting_structure": "a calculated one from the Alexandria database"}, "values": {"band_gap_eV": 0.0, "band_gap_with_spin_orbit_eV": 0.0}, "ground_state": {"method": "r²SCAN+rVV10", "program": "dft", "energy_above_hull_meV_per_atom": 68, "band_gap_eV": 0.0, "band_gap_with_spin_orbit_eV": 0.0, "magnetic_order": "none"}, "notes_on_the_results": {"notes": ["The valence and conduction bands overlap, by at least 0.35 eV.", "When HSE06 is made self-consistent with spin–orbit coupling, any gap is still under 0.05 eV.", "The remaining notes are on the crystal's structure and ground state.", "The crystal's relaxation moved far from the starting structure."]}, "run_times": {"this_property": ["HSE06 single point with band energies (12 atoms, 48 k-points, bands at 6 k-points): 39 s on 16 vCPUs (AMD EPYC).", "HSE06+SOC single point with band energies (12 atoms, 48 k-points, bands at 3 k-points): 3.9 min on 32 vCPUs (AMD EPYC).", "Together these used 2.2 vCPU-hours."]}}